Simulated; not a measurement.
{"formula": "K2SrThSe4", "space_group": "P2/m", "property": "effective masses", "method": {"name": "r²SCAN+rVV10 without spin–orbit coupling or phonons, as the bare bands' conductivity masses, averaged over each edge's carriers at 300 K", "program": "The DFT code and BoltzTraP2 26.3.1", "known_error": "We have no test on the bands of thorium, whose masses depend strongly on the functional."}, "notes": ["A carrier's mass is the harmonic mean over directions.", "The distance to the next band is the least at one k-point, among the states within 0.1 eV of the edge.", "In reality an actinide's 5f bands are much changed by spin–orbit coupling and by correlation, which are left out, so the figures for any edge that is made of them are only a rough guide.", "The remaining notes are on the crystal's structure and ground state.", "The gap in r²SCAN+rVV10 is typically 20 to 30% too narrow, by our tests."], "structure": {"cell": {"a": 7.622, "b": 4.398, "c": 7.946, "beta": 108.4}, "sites": [["K", "1a", 0, 0, 0], ["K", "1e", 0.5, 0.5, 0], ["Sr", "1f", 0, 0.5, 0.5], ["Th", "1g", 0.5, 0, 0.5], ["Se", "2m", 0.2583, 0, 0.7158], ["Se", "2n", 0.2768, 0.5, 0.2862]], "relaxed_in": "r²SCAN+rVV10", "starting_structure": "a calculated one from the Alexandria database"}, "values": {"electron_mass_mₑ": 0.82, "electron_masses_by_direction_mₑ": {"along b": 0.53, "along [101]": 0.69, "at 2° from [10−1]": 3.4}, "electron_density_of_states_mass_mₑ": 1.0, "effective_density_of_conduction_states_at_300_K_per_cm3": 2.5e+19, "conduction_bottom_at": "Γ", "distance_to_the_next_conduction_band_eV": 0.79, "hole_mass_mₑ": 1.1, "hole_masses_by_direction_mₑ": {"along b": 0.63, "at 8° from the normal to the bc plane": 1.2, "at 8° from c": 3.7}, "hole_density_of_states_mass_mₑ": 1.7, "effective_density_of_valence_states_at_300_K_per_cm3": 5.3e+19, "valence_top_at": "Γ", "distance_to_the_next_valence_band_eV": 0.05}, "ground_state": {"method": "r²SCAN+rVV10", "program": "dft", "energy_above_hull_meV_per_atom": 10, "magnetic_order": "none"}, "run_times": {"this_property": ["r²SCAN+rVV10 single point with band energies, 5 runs (8 atoms, 36 k-points): from 9 s (bands at 72 k-points) to 23 s (bands at 320 k-points) on 16 vCPUs (Intel Xeon), summing to 70 s.", "BoltzTraP2, band interpolation and Boltzmann transport (8 atoms, 6 bands, 553 irreducible k-points): 9 s on 4 vCPUs (Intel Xeon).", "Together these used 19 vCPU-minutes."]}}